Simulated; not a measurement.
{"material": "Fd-3m MgCu₂(100) on I-42m V₃S(110)", "family": "joints between two conductors", "design": {"substrate": "V3S", "film": "MgCu2", "fit": 1}, "method": "One abrupt interface between two stoichiometric slabs in vacuum, at 0 K, with the film strained to the substrate. Indices are on the axes of each space group's standard setting. Each crystal was relaxed beforehand in r²SCAN+rVV10 in VASP. The learned potential PET-MAD ranked its faces and endings, and with D3 chose the arrangement, and but for magnetic metals and some other magnets set the film's thinning and inner displacements and each slab's far face, which DFT holds as they are. r²SCAN+rVV10 in our DFT code (PAW, 480 eV, dipole correction) relaxed up to 6 Å on each side of the interface, and the same atoms of each slab alone, for up to three pairs of endings. The values are those of the pair with the highest work of separation less the cost of its two cuts, which is the potential's less what the bare slabs gain in DFT.", "check_against_measurements": {"summary": "The works were compared with published values for 30 pairs. The 6 pairs of solid elements, whose values rest on estimated surface energies, were 0.27 J/m² off (root mean square), but the 24 of a metal on a carbide, nitride or boride, mostly measured as liquid drops and then raised by 28% (the median by which the solid metals' calculated surface energies exceed their liquids' measured surface tensions), were 1.3 J/m² too high on average, and their differences hardly beat predicting none (1.15 against 1.26 J/m²). The work functions of 41 faces, nearly all of elements, were 0.31 eV off, and 0.11 eV too low on average. Works between other compounds, and the distance, are unchecked. About a fifth of the library was added after this comparison: most of its magnets, ordered alloys and semimetals, every crystal of over 24 atoms, and those with Pr, Nd or a noble gas.", "properties": {"work of separation": {"bar": "missed, with an error in a change of 1.18 J/m², against a bar of 0.45 and 1.44 for predicting no change", "least_change_taken_as_resolved": "1.45 J/m²"}, "contact potential": {"bar": "missed, with an error in a change of 0.41 eV, against a bar of 0.30 and 0.82 for predicting no change", "least_change_taken_as_resolved": "0.45 eV"}}}, "warnings": ["Nothing tests how far the two crystals would react in time, or whether this interface could be grown. Other faces, endings or oxygen contents can give very different values."], "caution": "Some of these results are doubtful; see the notes after them.", "substrate": {"formula": "V3S", "space_group": "I-42m", "lattice_lengths_A": [9.382, 9.382, 4.521], "face": "(110)", "cells_in_the_ending": 1, "outer_planes_before_relaxing": "V₃, S₂ at 0.7 Å, V at 1.4 Å, V₄ at 2.7 Å", "on_the_relaxed_bare_face": "each element's outermost atom lies at a depth of 0.0 Å for V and 0.1 Å for S", "bare_work_function_eV": 3.58}, "film": {"formula": "MgCu2", "space_group": "Fd-3m", "lattice_lengths_A": [6.94, 6.94, 6.94], "face": "(100)", "cells_in_the_ending": 1, "outer_planes_before_relaxing": "Cu₂, Mg at 0.9 Å, Cu₂ at 1.7 Å, Mg at 2.6 Å", "on_the_relaxed_bare_face": "each element's outermost atom lies at a depth of 0.0 Å for Cu and 0.6 Å for Mg", "note": "The lattice lengths are the unstrained crystal's, and the bare levels the strained film's.", "bare_work_function_eV": 4.34}, "fit": "4 cells of MgCu₂(100) on 3 of V₃S(110), with [01-1] along [1-13], in 90.0 Å² and 180 atoms; the film is strained by −2.3% and −4.4% in the plane and +3.4% along its normal", "values": {"work_of_separation_J_per_m2": 2.59, "shortest_distance_across_A": 2.36, "contact_potential_eV": 0.76}, "standard_errors": {}, "definitions": {"work_of_separation_J_per_m2": "The energy to part the interface into two relaxed slabs, with the film still strained.", "shortest_distance_across_A": "The shortest distance between an atom of the substrate and one of the film.", "contact_potential_eV": "The film's work function less the substrate's, on the bare faces that join."}, "search": ["the learned potential PET-MAD, with D3's dispersion, relaxed 32 placings of 2 pairs of endings, and has a work of separation of 3.07 J/m² for this one", "V₃S ends, before relaxing and in one cell of its face, in V₃, S₂ at 0.7 Å, V at 1.4 Å, V₄ at 2.7 Å", "MgCu₂ ends, before relaxing and in one cell of its face, in Cu₂, Mg at 0.9 Å, Cu₂ at 1.7 Å, Mg at 2.6 Å"], "other_endings": ["in the same DFT with MgCu₂ ending in Mg, Cu₂ at 0.9 Å, Mg at 1.7 Å, Cu₂ at 2.6 Å, which ranks 0.46 J/m² behind: contact potential +0.11 eV and work of separation 2.12 J/m², with a bare work function of 3.69 eV for MgCu₂ and Mg–S nearest across (its joined cell's furthest atom, of Mg, moved 0.85 Å)"], "bonding": "shortest distance across 2.36 Å (Cu–V, the film's atom first); contacts within 1.17 times their covalent radii and 0.7 Å of both atoms' shortest: Cu–V 31.1 per nm² at 2.36–3.23 Å, Cu–S 3.3 per nm² at 2.37–2.47 Å, Mg–S 1.1 per nm² at 2.88 Å, Mg–V 7.8 per nm² at 2.88–3.24 Å", "structure": {"cell_A": [[6.782, 6.634, 0.0], [-6.782, 6.634, 0.0], [0.0, 0.0, 38.4]], "symbols": "V V V S S V V V V V V S S V V V V V V S S V V V V V V S S V V V V V V S S V V V V V V S S V V V V V V S S V V V V V V S S V V V V V V S S V V V V V V S S V V V V V V S S V V V V V V S S V V V Mg Cu Cu Mg Cu Cu Mg Cu Cu Mg Cu Cu Mg Cu Cu Mg Cu Cu Mg Cu Cu Mg Cu Cu Mg Cu Cu Mg Cu Cu Mg Cu Cu Mg Cu Cu Mg Cu Cu Mg Cu Cu Mg Cu Cu Mg Cu Cu Mg Cu Cu Mg Cu Cu Mg Cu Cu Mg Cu Cu Mg Cu Cu Mg Cu Cu Mg Cu Cu Mg Cu Cu Mg Cu Cu Mg Cu Cu Mg Cu Cu Mg Cu Cu", "substrate_atoms": 96, "positions_from_the_learned_potential_A": [[-3.55, 6.63, 6.96], [0.04, 9.06, 7.26], [2.3, 10.84, 7.27], [2.32, 8.5, 7.09], [0.06, 11.4, 7.09], [-5.6, 6.63, 8.06], [1.12, 7.87, 9.3], [-3.4, 5.39, 9.3], [-1.21, 9.22, 9.31], [1.05, 10.67, 9.32], [-1.03, 6.63, 10.53], [0.02, 11.37, 11.26], [2.28, 8.53, 11.25], [2.26, 10.9, 11.66], [0.0, 9.01, 11.66], [1.17, 6.63, 11.94], [-5.61, 6.63, 13.26], [2.25, 8.98, 13.58], [0.0, 10.89, 13.57], [0.02, 8.56, 14.04], [-4.5, 4.72, 13.95], [-3.33, 6.61, 14.66], [-1.14, 7.81, 15.91], [1.06, 12.01, 15.85], [1.12, 9.24, 16.01], [-3.38, 3.9, 15.81], [1.22, 6.59, 17.23], [-4.57, 4.51, 17.73], [0.02, 8.51, 17.95], [-0.04, 10.77, 18.25], [2.33, 8.94, 18.55], [-1.25, 6.63, 18.19], [5.49, 6.63, 6.96], [2.3, 2.43, 7.26], [-2.22, 10.84, 7.27], [-2.2, 8.5, 7.09], [2.32, 4.76, 7.09], [3.44, 6.63, 8.06], [-3.4, 7.87, 9.3], [-1.14, 12.02, 9.3], [1.06, 2.59, 9.31], [3.31, 4.04, 9.32], [-5.56, 6.63, 10.53], [2.28, 4.74, 11.26], [-2.25, 8.53, 11.25], [-2.26, 10.9, 11.66], [2.26, 2.37, 11.66], [-3.35, 6.63, 11.94], [3.43, 6.63, 13.26], [-2.25, 8.98, 13.56], [2.27, 4.27, 13.56], [-4.53, 8.55, 13.98], [4.52, 4.71, 13.99], [5.68, 6.63, 14.7], [1.03, 1.17, 15.84], [3.35, 5.4, 15.9], [-3.39, 9.24, 15.85], [-1.14, 10.6, 15.88], [-3.39, 6.53, 17.05], [4.5, 4.65, 17.8], [-4.57, 8.49, 17.71], [2.26, 4.19, 18.08], [-2.31, 8.93, 18.1], [-5.72, 6.48, 18.21], [0.97, 6.63, 6.96], [-2.22, 2.43, 7.26], [0.04, 4.2, 7.27], [0.06, 1.86, 7.09], [-2.2, 4.76, 7.09], [-1.08, 6.63, 8.06], [-1.14, 1.24, 9.3], [1.12, 5.39, 9.3], [3.32, 9.22, 9.31], [-1.21, 4.04, 9.32], [3.49, 6.63, 10.53], [-2.24, 4.74, 11.26], [0.02, 1.9, 11.25], [0.0, 4.26, 11.66], [-2.26, 2.37, 11.66], [5.69, 6.63, 11.94], [-1.09, 6.63, 13.26], [-0.03, 2.36, 13.57], [-2.24, 4.26, 13.56], [4.49, 8.57, 14.07], [0.04, 4.74, 13.94], [1.21, 6.63, 14.72], [3.34, 7.81, 16.0], [-1.16, 5.35, 15.85], [-1.15, 2.55, 15.99], [1.08, 3.95, 15.86], [5.69, 6.58, 17.21], [-0.0, 4.67, 17.83], [4.53, 8.47, 17.98], [-2.26, 4.21, 18.16], [0.03, 2.37, 18.26], [3.31, 6.52, 18.69], [1.6, 8.24, 31.44], [-4.33, 5.74, 30.62], [0.76, 10.75, 30.62], [3.3, 9.9, 29.7], [2.45, 7.41, 28.85], [0.75, 9.08, 28.84], [1.6, 11.56, 27.94], [2.45, 9.07, 27.07], [-2.63, 4.1, 27.07], [-0.09, 9.9, 26.17], [2.45, 10.73, 25.31], [4.15, 9.07, 25.31], [1.57, 8.22, 24.42], [-4.35, 5.77, 23.6], [0.76, 10.72, 23.48], [3.25, 9.86, 22.81], [2.56, 7.52, 21.46], [0.83, 9.09, 21.56], [1.45, 11.54, 20.77], [-3.04, 3.85, 20.41], [-3.34, 6.49, 19.68], [-1.79, 4.92, 31.44], [-0.94, 9.05, 30.62], [-2.63, 7.43, 30.62], [-0.1, 6.58, 29.7], [-0.94, 4.09, 28.85], [-2.64, 5.76, 28.84], [-1.79, 8.24, 27.94], [-0.94, 5.75, 27.07], [0.76, 7.42, 27.07], [-3.48, 6.58, 26.17], [-0.94, 7.41, 25.31], [0.76, 5.75, 25.31], [-1.77, 4.94, 24.44], [-0.9, 9.05, 23.44], [-2.61, 7.42, 23.55], [-0.04, 6.58, 22.59], [-1.05, 3.96, 21.91], [-2.68, 5.67, 21.92], [-1.69, 8.24, 20.81], [-1.02, 5.53, 20.25], [0.82, 7.2, 19.85], [4.99, 4.92, 31.44], [-0.94, 2.42, 30.62], [4.15, 7.43, 30.62], [6.69, 6.58, 29.7], [-0.94, 10.73, 28.85], [4.14, 5.76, 28.84], [4.99, 8.24, 27.94], [5.84, 5.75, 27.07], [0.76, 0.78, 27.07], [3.3, 6.58, 26.17], [5.84, 7.41, 25.31], [0.76, 12.39, 25.31], [4.98, 4.91, 24.39], [-0.89, 2.4, 23.62], [4.12, 7.44, 23.49], [6.65, 6.58, 22.7], [-0.92, 10.75, 21.69], [4.17, 5.8, 21.7], [4.98, 8.27, 20.75], [5.79, 5.86, 19.87], [0.66, 0.8, 20.32], [1.6, 1.61, 31.44], [2.45, 5.74, 30.62], [0.76, 4.11, 30.62], [3.3, 3.27, 29.7], [-4.34, 7.41, 28.85], [0.75, 2.44, 28.84], [1.6, 4.92, 27.94], [2.45, 2.43, 27.07], [4.15, 4.1, 27.07], [-0.09, 3.26, 26.17], [2.45, 4.1, 25.31], [-2.63, 9.07, 25.31], [1.62, 1.62, 24.42], [2.45, 5.8, 23.45], [0.76, 4.14, 23.55], [3.34, 3.27, 22.61], [-4.31, 7.4, 21.85], [0.8, 2.5, 21.85], [1.62, 4.89, 20.8], [-4.32, 8.98, 20.01], [4.11, 4.06, 20.05]], "relaxed_positions_A": [[-3.55, 6.63, 6.96], [0.04, 9.06, 7.26], [2.3, 10.84, 7.27], [2.32, 8.5, 7.09], [0.06, 11.4, 7.09], [-5.6, 6.63, 8.06], [1.12, 7.87, 9.3], [-3.4, 5.39, 9.3], [-1.21, 9.22, 9.31], [1.05, 10.67, 9.32], [-1.03, 6.63, 10.53], [0.02, 11.37, 11.26], [2.28, 8.53, 11.25], [2.26, 10.9, 11.66], [0.0, 9.01, 11.66], [1.17, 6.63, 11.94], [-5.61, 6.63, 13.26], [2.25, 8.99, 13.58], [0.0, 10.89, 13.57], [0.02, 8.55, 14.03], [-4.51, 4.72, 13.99], [-3.33, 6.62, 14.69], [-1.16, 7.81, 15.91], [1.05, 12.0, 15.9], [1.1, 9.23, 16.01], [-3.42, 3.93, 15.89], [1.22, 6.61, 17.28], [-4.56, 4.57, 17.82], [0.03, 8.54, 17.98], [-0.04, 10.81, 18.32], [2.31, 8.99, 18.61], [-1.23, 6.64, 18.23], [5.49, 6.63, 6.96], [2.3, 2.43, 7.26], [-2.22, 10.84, 7.27], [-2.2, 8.5, 7.09], [2.32, 4.76, 7.09], [3.44, 6.63, 8.06], [-3.4, 7.87, 9.3], [-1.14, 12.02, 9.3], [1.06, 2.59, 9.31], [3.31, 4.04, 9.32], [-5.56, 6.63, 10.53], [2.28, 4.74, 11.26], [-2.25, 8.53, 11.25], [-2.26, 10.9, 11.66], [2.26, 2.37, 11.66], [-3.35, 6.63, 11.94], [3.43, 6.63, 13.26], [-2.24, 8.99, 13.56], [2.27, 4.26, 13.56], [-4.52, 8.54, 13.98], [4.52, 4.71, 14.01], [5.69, 6.63, 14.73], [1.03, 1.19, 15.86], [3.32, 5.42, 15.91], [-3.39, 9.25, 15.87], [-1.13, 10.6, 15.9], [-3.4, 6.55, 17.12], [4.49, 4.66, 17.82], [-4.57, 8.52, 17.74], [2.25, 4.22, 18.13], [-2.32, 8.93, 18.15], [-5.73, 6.52, 18.28], [0.97, 6.63, 6.96], [-2.22, 2.43, 7.26], [0.04, 4.2, 7.27], [0.06, 1.86, 7.09], [-2.2, 4.76, 7.09], [-1.08, 6.63, 8.06], [-1.14, 1.24, 9.3], [1.12, 5.39, 9.3], [3.32, 9.22, 9.31], [-1.21, 4.04, 9.32], [3.49, 6.63, 10.53], [-2.24, 4.74, 11.26], [0.02, 1.9, 11.25], [0.0, 4.26, 11.66], [-2.26, 2.37, 11.66], [5.69, 6.63, 11.94], [-1.09, 6.63, 13.26], [-0.02, 2.37, 13.57], [-2.25, 4.25, 13.57], [4.5, 8.55, 14.06], [0.03, 4.74, 13.98], [1.19, 6.63, 14.74], [3.32, 7.83, 16.0], [-1.19, 5.36, 15.89], [-1.16, 2.58, 16.0], [1.09, 3.96, 15.9], [5.67, 6.6, 17.24], [-0.0, 4.68, 17.86], [4.5, 8.51, 17.99], [-2.24, 4.25, 18.27], [0.01, 2.38, 18.32], [3.31, 6.54, 18.72], [1.59, 8.27, 31.58], [-4.34, 5.77, 30.77], [0.75, 10.78, 30.77], [3.29, 9.93, 29.84], [2.44, 7.44, 28.99], [0.75, 9.11, 28.99], [1.6, 11.59, 28.09], [2.45, 9.1, 27.22], [-2.64, 4.13, 27.22], [-0.1, 9.93, 26.32], [2.45, 10.76, 25.45], [4.14, 9.11, 25.45], [1.57, 8.25, 24.54], [-4.36, 5.82, 23.72], [0.75, 10.75, 23.6], [3.24, 9.89, 22.93], [2.6, 7.58, 21.46], [0.84, 9.13, 21.65], [1.44, 11.59, 20.87], [-3.06, 3.88, 20.51], [-3.36, 6.54, 19.74], [-1.8, 4.96, 31.58], [-0.95, 9.09, 30.77], [-2.64, 7.47, 30.77], [-0.1, 6.62, 29.84], [-0.95, 4.13, 28.99], [-2.64, 5.79, 28.99], [-1.79, 8.28, 28.09], [-0.95, 5.79, 27.22], [0.75, 7.45, 27.22], [-3.49, 6.62, 26.32], [-0.94, 7.45, 25.45], [0.75, 5.79, 25.45], [-1.77, 4.98, 24.56], [-0.9, 9.08, 23.56], [-2.61, 7.46, 23.66], [-0.03, 6.63, 22.67], [-1.03, 4.01, 22.01], [-2.72, 5.69, 22.02], [-1.69, 8.29, 20.88], [-1.07, 5.61, 20.35], [0.8, 7.23, 19.92], [4.98, 4.96, 31.58], [-0.95, 2.45, 30.77], [4.14, 7.47, 30.77], [6.68, 6.62, 29.84], [-0.95, 10.76, 28.99], [4.14, 5.79, 28.99], [4.99, 8.28, 28.09], [5.84, 5.79, 27.22], [0.75, 0.82, 27.22], [3.29, 6.62, 26.32], [5.84, 7.45, 25.45], [0.75, 12.42, 25.45], [4.98, 4.95, 24.51], [-0.9, 2.45, 23.74], [4.12, 7.47, 23.59], [6.64, 6.63, 22.81], [-0.93, 10.78, 21.78], [4.15, 5.85, 21.77], [5.02, 8.33, 20.82], [5.8, 5.91, 19.96], [0.67, 0.86, 20.4], [1.59, 1.64, 31.58], [2.44, 5.77, 30.77], [0.75, 4.15, 30.77], [3.29, 3.3, 29.84], [-4.34, 7.44, 28.99], [0.75, 2.48, 28.99], [1.6, 4.96, 28.09], [2.45, 2.47, 27.22], [4.14, 4.13, 27.22], [-0.1, 3.3, 26.32], [2.45, 4.13, 25.45], [-2.64, 9.11, 25.45], [1.63, 1.66, 24.54], [2.45, 5.83, 23.55], [0.77, 4.18, 23.67], [3.34, 3.31, 22.71], [-4.3, 7.44, 21.93], [0.81, 2.55, 21.97], [1.62, 4.92, 20.88], [-4.32, 9.03, 20.09], [4.13, 4.11, 20.09]], "largest_force_eV_per_A": 0.035}, "notes_on_the_results": {"warnings": ["The joined cell has rearranged, moving an atom of Cu in MgCu₂ by 2.5 Å, and another search could end elsewhere."]}, "run_times": ["structure search with the learned potential PET-MAD and D3 (180 atoms): 312 s on 16 vCPUs (AMD EPYC).", "r²SCAN+rVV10 relaxation of a slab in our DFT code, 5 runs (84 to 180 atoms): 88 to 574 s each on 16 vCPUs (AMD EPYC, Intel Xeon).", "r²SCAN+rVV10 single point of a slab in our DFT code, 2 runs (180 atoms): 336 to 508 s each on 60 vCPUs (Intel Xeon).", "r²SCAN+rVV10 single point of a slab in our DFT code, 3 runs (84 to 96 atoms): 94 to 199 s each on 16 vCPUs (AMD EPYC)."]}